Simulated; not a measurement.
{"formula": "RbMgF3", "space_group": "P6_3/mmc", "property": "point defect", "of": {"defect": "Rb vacancy", "site": ["Rb", "4f", "1/3", "2/3", 0.0977]}, "method": {"name": "r²SCAN supercell at one k-point, searched from several starting structures in PBEsol, corrected for its size, and set against HSE06's band edges", "program": "VASP 6.6.1, with our DFT code for the band edges and the permittivity, and pydefect 0.10.1 for the correction", "known_error": "This sort of defect wasn't checked systematically, but donors' levels deeper than 0.1 eV were 0.4 eV from measured ones on average, and anion vacancies' 0.6 eV, and localised holes were up to 0.8 eV too deep; formation energies were 0.5 eV off for Schottky and Frenkel pairs, nearly all in halides, and a like calculation of neutral oxygen vacancies was 0.8 eV off."}, "notes": ["The remaining notes are on the crystal's structure and ground state.", "The gap of a halide in r²SCAN is typically 25 to 35% too narrow, by our tests."], "caution": "Some of these results are doubtful; see the notes after them.", "values": {"host_band_gap_eV": 9.3, "stable_charges": [0, -1], "further_charges_may_be_stable": true, "transition_levels": [{"charges": "0/-1", "above_valence_band_eV": 2.62, "below_conduction_band_eV": 6.68, "kind": "hole localised at the defect"}], "formation_energy_with_fermi_level_at_valence_band_top_eV": {"0": 0.94, "-1": 3.56}, "formation_energy_with_fermi_level_in_mid_gap_eV": -1.09, "growth_for_these_energies": {"favours_the_defect": "most", "chemical_potentials_from_elements_at_0_K_eV": {"Rb": -5.09}, "in_equilibrium_with": ["F₂ gas at 1000 K and 1 bar", "solid MgF₂ from the Materials Project"]}, "opposite_growth": {"chemical_potentials_from_elements_at_0_K_eV": {"Rb": -0.06}, "in_equilibrium_with": ["elemental Mg", "solid Rb₄Mg₃F₁₀ from Alexandria"], "adds_to_formation_energy_eV": 5.03}, "unpaired_electrons": {"0": 1, "-1": 0}, "capture_of_a_carrier": {"charge_before": 0, "captures": "electron", "zero_phonon_line_eV": 6.68, "relaxation_energy_eV": 2.46, "mean_phonon_energy_meV": 57, "huang_rhys_factor": 43.2, "classical_barrier_to_nonradiative_capture_eV": 1.81, "emission_peak_if_radiative_eV": 4.22, "emission_width_at_300_K_eV": 0.98}}, "structure": {"cell": {"a": 5.827, "c": 14.191}, "sites": [["Rb", "2b", 0, 0, 0.25], ["Rb", "4f", "1/3", "2/3", 0.0977], ["Mg", "2a", 0, 0, 0], ["Mg", "4f", "1/3", "2/3", 0.6528], ["F", "6h", 0.5202, 0.0404, 0.25], ["F", "12k", 0.1659, 0.3318, 0.5797]], "relaxed_in": "r²SCAN", "starting_structure": "a calculated one from the Materials Project"}, "ground_state": {"method": "r²SCAN", "program": "our DFT code", "energy_above_hull_meV_per_atom": 0, "magnetic_order": "none"}, "notes_on_the_results": {"notes": ["Charges from +1 to −1 were calculated, in a supercell of 90 atoms whose images lie 10.1 Å apart. There, at one mean-value k-point, away from Γ, VASP relaxed six defect structures with PBEsol, and then, with r²SCAN, the best at each charge that the defect held. A relaxation stops, often at its first step in the second functional, once it is predicted to gain under 4 meV more in the first or 8 meV in the second, and that gain is counted. One that runs out of steps may have up to 50 meV left. The size correction (after Kumagai and Oba) uses a static permittivity of 5.6 to 6.0 by axis. Of two sites it is on the one that is lowest at a charge of −1, by 0.03 eV in PBEsol. Its other charges were started only there, and on another site its levels may differ.", "Aligned by the mean electrostatic potential, HSE06's valence-band top lies 1.10 eV below r²SCAN's, and its conduction-band bottom 0.19 eV above r²SCAN's, whose gap is 8.00 eV with the supercell's settings. Unless it is said below, a deep level stays put while those edges move, so its depth changes by that edge's shift.", "At the level (0/−1) the hole is localised on a pair of F that were 2.54 Å apart. Its energy is taken from the orbital that it empties, in the distorted cell with that orbital filled, since r²SCAN would spread it out, and moves with the valence-band top from r²SCAN to HSE06. It isn't known whether the defect can turn positive, since no starting structure put a second hole into the first one's distortion.", "At a charge of −1, its 12 nearest F (at first 2.87 to 3.03 Å away) move about 0.05 Å outwards, and its 3 nearest Mg (at first 3.45 Å away) move about 0.05 Å inwards. At a charge of 0 the defect has the localised hole. It is shared by two F, which close from 2.54 to 2.00 Å and hold 56% and 42% of its orbital.", "At a charge of 0 the defect can capture an electron from the conduction-band bottom, which frees 6.68 eV. The atoms then move, by 4.2 amu^½ Å in mass-weighted distance, and give 2.46 eV to phonons, so the emission peaks at 4.22 eV. Of that relaxation, 0.50 eV is the correction for the cell's size, mostly for the ions' polarisation beyond it. The motion and its forces are only those within the cell. By the forces that set off that motion, the phonons' mean energy is 57 meV, and so the Huang–Rhys factor is 43. That makes the band 0.88 eV wide at half its height in the cold, and 0.98 eV at 300 K. The two states' parabolas cross 1.8 eV up, which is the classical barrier to capture without light. Any error in HSE06's gap passes into these energies. Stiff modes rule the phonons' mean energy, so the Huang–Rhys factor is a lower bound. In our tests in GaN, this method's emission peaks were 0.15 to 0.9 eV too low.", "By this method a hole also traps itself in the perfect crystal, by 1.78 eV, so no more than the rest of its depth binds it to the defect.", "F₂ is taken as no richer than at 1000 K and 1 bar, and all else is at 0 K. With the Fermi level less than 5.74 eV below the conduction-band bottom its energy is below zero, so it would form until it had pushed the Fermi level back.", "HSE06 often makes so wide a gap too narrow, by a few tenths of an eV or, in the widest, by over 2 eV, so levels may lie further from one edge or both than is given, and one just inside the true gap may be missed. The edges' error also passes into the formation energies of charged states, and of those with a shallow or localised carrier.", "Another form of this crystal is 4 meV per atom lower, so this one may be unstable to a distortion that this supercell can't hold."]}, "run_times": {"this_property": ["Our DFT code, r²SCAN single point (30 atoms, 32 k-points): 17 s on 4 vCPUs (AMD EPYC).", "Our DFT code, HSE06 single point (30 atoms, 32 k-points): 97 s on 16 vCPUs (AMD EPYC).", "Our DFT code, r²SCAN single point with band energies (30 atoms, 50 k-points, bands at 4 k-points): 20 s on 4 vCPUs (AMD EPYC).", "Our DFT code, r²SCAN DFPT Γ-point phonons, permittivity and Born charges with their ground state (30 atoms, 32 k-points, further k-points of its own for the field's response): 47 s on 16 vCPUs (AMD EPYC).", "pydefect, finite-size charge corrections, 12 runs: 2 to 4 s each on 4 vCPUs (AMD EPYC), summing to 38 s.", "Its runs, timed or not, include those on the perfect crystal, and any on an element, but not those behind its hull of competing phases."]}}